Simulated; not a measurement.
{"formula": "La4AuGa", "space_group": "P2_1/m", "property": "electric field gradients and quadrupole couplings", "method": {"name": "r²SCAN", "program": "dft", "known_error": "These runs use the DFT code's usual PAW data, as the ground state did."}, "notes": ["The gradients are for atoms at rest. Vzz is the tensor's principal value of largest size. A coupling is the size of eQVzz/h, for the isotope's tabulated quadrupole moment Q (Stone, IAEA, INDC(NDS)-0833, 2021). A site's number counts its element's sites in the structure's order.", "Spin–orbit coupling is left out, which can move the gradients at and beside Au. In our tests it moved some heavy elements' by next to nothing, and Bi's in Bi₂Se₃ by over half.", "At La1, La2, La3 and Ga, a coarser mesh of k-points may change the gradient by up to a quarter, or by 0.04 × 10²¹ V/m² where it is small.", "The gradients are those of the magnetic state, whose order, uneven filling of the orbitals or slight distortion can give a site a gradient or an asymmetry that the structure's symmetry forbids. Where it makes a site's atoms differ, the largest is given. An NQR line leaves out the hyperfine field of that order, which would split it."], "caution": "Some of these results are doubtful; see the notes after them.", "values": {"sites": {"La1": {"Vzz_1e21_V_per_m2": 4.08, "asymmetry": 0.99, "isotope": "139La", "quadrupole_coupling_size_MHz": 20.3, "highest_NQR_line_MHz": 3.89}, "La2": {"Vzz_1e21_V_per_m2": 18.0, "asymmetry": 0.25, "isotope": "139La", "quadrupole_coupling_size_MHz": 89.8, "highest_NQR_line_MHz": 19.1}, "La3": {"Vzz_1e21_V_per_m2": 12.2, "asymmetry": 0.8, "isotope": "139La", "quadrupole_coupling_size_MHz": 60.7, "highest_NQR_line_MHz": 12.1}, "Au": {"Vzz_1e21_V_per_m2": 28.5, "asymmetry": 0.18, "Vzz_axis": "at 46° to its shortest bond (to La)", "isotope": "197Au", "quadrupole_coupling_size_MHz": 377, "highest_NQR_line_MHz": 190}, "Ga": {"Vzz_1e21_V_per_m2": 3.74, "asymmetry": 0.32, "isotope": "69Ga", "quadrupole_coupling_size_MHz": 15.5, "highest_NQR_line_MHz": 7.86}}}, "structure": {"cell": {"a": 6.06, "b": 6.76, "c": 9.173, "beta": 103.9}, "sites": [["La", "2e", 0.1986, 0.25, 0.0524], ["La", "2e", 0.6919, 0.25, 0.66], ["La", "4f", 0.2242, 0.5148, 0.6905], ["Au", "2e", 0.662, 0.25, 0.9817], ["Ga", "2e", 0.2635, 0.25, 0.3976]], "relaxed_in": "r²SCAN", "starting_structure": "a calculated one from the Alexandria database"}, "ground_state": {"method": "r²SCAN", "program": "dft", "energy_above_hull_meV_per_atom": 85, "magnetic_order": "ferromagnetic", "kind_of_order_is_decided_in_this_method": false}, "notes_on_the_results": {"notes": ["By Löwdin's projections in the DFT code, Au's d orbitals hold 9.57 electrons, and dxy + dx²−y² − (dxz + dyz)/2 − dz² is +0.03, with z along the axis of Vzz. These counts move charge from anions to cations, so they compare only between sites with like neighbours, and to about 0.03 electron. A positive imbalance makes Vzz more positive, but uneven p orbitals, which aren't counted, often outweigh it.", "The gradient at Au is less sure than the known error says. Those of linear gold(I) were 11 to 38% too small, and those of square-planar gold(III) up to 1.9 mm/s off, most of all where the measured one is near zero.", "Where the asymmetry is near 1, Vzz's sign and axis say little.", "The remaining notes are on the crystal's structure and ground state.", "Started from a learned potential's guess instead, DFT relaxes the crystal into another form, with space group P2_1/m and 29.77 Å³ per atom, which is 32 meV per atom lower, and which the energy above the hull doesn't count.", "DFT often gives a metal weak moments that the real one lacks, so this one's may not be real."]}, "run_times": {"this_property": ["r²SCAN single point with electric field gradients (12 atoms, 528 k-points, spin-polarised): 3.5 min on 16 vCPUs (Intel Xeon).", "r²SCAN single point with electric field gradients on a coarser k-mesh as a check (12 atoms, 240 k-points, spin-polarised): 4.7 min on 16 vCPUs (Intel Xeon).", "r²SCAN single point (12 atoms, 240 k-points, spin-polarised): 1.9 min on 16 vCPUs (AMD EPYC).", "Together these used 2.7 vCPU-hours."]}}